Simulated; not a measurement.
{"formula": "MgBeS2", "space_group": "I-42d", "property": "point defect", "of": {"defect": "Mg vacancy"}, "method": {"name": "r²SCAN supercell at one k-point, searched from several starting structures in PBEsol, corrected for its size, and set against HSE06's band edges", "program": "VASP 6.6.1, with our DFT code for the band edges and the permittivity, and pydefect 0.10.1 for the correction", "known_error": "This sort of defect wasn't checked systematically, but donors' levels deeper than 0.1 eV were 0.4 eV from measured ones on average, and anion vacancies' 0.6 eV, and localised holes were up to 0.8 eV too deep; formation energies were 0.5 eV off for Schottky and Frenkel pairs, nearly all in halides, and a like calculation of neutral oxygen vacancies was 0.8 eV off."}, "notes": ["Charges from +4 to −2 were calculated, in a supercell of 48 atoms whose images lie 9.9 Å apart. There, at one mean-value k-point, away from Γ, VASP relaxed 40 defect structures with PBEsol, and then, with r²SCAN, the best at each charge that the defect held. A relaxation stops, often at its first step in the second functional, once it is predicted to gain under 4 meV more in the first or 8 meV in the second, and that gain is counted. One that runs out of steps may have up to 50 meV left. The size correction (after Kumagai and Oba) uses a static permittivity of 7.1 to 7.4 by axis.", "The remaining notes are on the crystal's structure and ground state.", "The gap in r²SCAN is typically 20 to 30% too narrow, by our tests."], "caution": "Some of these results are doubtful; see the notes after them.", "structure": {"cell": {"a": 5.361, "c": 10.105}, "sites": [["Mg", "4a", 0, 0, 0], ["Be", "4b", 0, 0, 0.5], ["S", "8d", 0.2986, 0.25, 0.125]], "relaxed_in": "r²SCAN", "starting_structure": "a calculated one from the Alexandria database"}, "values": {"host_band_gap_eV": 4.18, "stable_charges": [2, 0, -1, -2], "transition_levels": [{"charges": "+2/0", "above_valence_band_eV": 1.02, "below_conduction_band_eV": 3.16}, {"charges": "0/-1", "above_valence_band_eV": null, "below_conduction_band_eV": null}, {"charges": "-1/-2", "above_valence_band_eV": 2.11, "below_conduction_band_eV": 2.07, "kind": "hole localised at the defect"}], "formation_energy_with_fermi_level_at_valence_band_top_eV": {"+4": 0.21, "+2": 0.17, "+1": 1.32, "0": 2.21, "-1": 3.52, "-2": 5.63}, "formation_energy_with_fermi_level_in_mid_gap_eV": 1.43, "growth_for_these_energies": {"favours_the_defect": "most", "chemical_potentials_from_elements_at_0_K_eV": {"Mg": -3.35}, "in_equilibrium_with": ["the phases into which the crystal would decompose, in its place", "elemental S", "solid MgS from the Materials Project"]}, "opposite_growth": {"chemical_potentials_from_elements_at_0_K_eV": {"Mg": -0.91}, "in_equilibrium_with": ["the phases into which the crystal would decompose, in its place", "elemental Be", "solid BeS from the Materials Project", "solid MgS from the Materials Project"], "adds_to_formation_energy_eV": 2.44}, "unpaired_electrons": {"+2": 0, "0": 0, "-1": 1, "-2": 0}, "capture_of_a_carrier": {"charge_before": -1, "captures": "electron", "zero_phonon_line_eV": 2.07, "relaxation_energy_eV": 0.55, "mean_phonon_energy_meV": 52, "huang_rhys_factor": 10.5, "classical_barrier_to_nonradiative_capture_eV": 1.05, "emission_peak_if_radiative_eV": 1.52, "emission_width_at_300_K_eV": 0.46}}, "ground_state": {"method": "r²SCAN", "program": "our DFT code", "energy_above_hull_meV_per_atom": 63, "magnetic_order": "none"}, "notes_on_the_results": {"notes": ["Aligned by the mean electrostatic potential, HSE06's valence-band top lies 0.44 eV below r²SCAN's, and its conduction-band bottom 0.08 eV above r²SCAN's, whose gap is 3.66 eV with the supercell's settings. Unless it is said below, a deep level stays put while those edges move, so its depth changes by that edge's shift.", "The level (+2/0) takes more than one electron at once (negative U), and there the charge +1 lies 0.13 eV higher. The level (0/−1) isn't settled, since if the localised hole comes out too deep, it comes out too near the valence band. The crossing (0/−2) doesn't depend on that, and lies 1.71 eV above the valence-band top. At the level (−1/−2) the hole is localised on a single S (one with 2 Be and 1 Mg neighbours). Its energy is taken from the orbital that it empties, in the distorted cell with that orbital filled, since r²SCAN would spread it out, and moves with the valence-band top from r²SCAN to HSE06.", "At a charge of −2, its 4 nearest S (at first 2.44 Å away) move about 0.05 Å inwards. At a charge of 0, one S atom nearby moves 1.3 Å, and then has 1 S at 2.12 Å, 1 Be at 2.25 Å and 1 Mg at 2.50 Å, while one other S atom moves 0.6 Å. At a charge of +2, one S atom nearby moves 2.2 Å, into the empty site, and then has 2 S at 2.11 Å. At a charge of −1 the defect has the localised hole. 69% of its orbital is on one S, with 7% on another S nearby. The first S's 2 bonds to Be, of 2.07 Å, lengthen by between 0.08 and 0.11 Å, and its bond to Mg, of 2.38 Å, lengthens by 0.09 Å. The S moves 0.20 Å relative to those neighbours.", "At a charge of +4 it or the atoms near it can rearrange, but the best such structure that was found misses being stable by 0.04 eV where it comes nearest: one S atom nearby moves 1.9 Å towards the site, and then has 2 S at 2.03 to 2.10 Å, while one other S atom moves 1.8 Å towards the site, and 4 atoms have between them formed 3 S–S bonds of 2.03 to 2.10 Å.", "These energies put the crystal 63 meV per atom above its competing phases of other formulas, so it is taken as level with them, which narrows the chemical potentials' range or fixes them.", "At a charge of −1 the defect can capture an electron from the conduction-band bottom, which frees 2.07 eV. The atoms then move, by 2.0 amu^½ Å in mass-weighted distance, and give 0.55 eV to phonons, so the emission peaks at 1.52 eV. Of that relaxation, 0.19 eV is the correction for the cell's size, mostly for the ions' polarisation beyond it. The motion and its forces are only those within the cell. By the forces that set off that motion, the phonons' mean energy is 52 meV, and so the Huang–Rhys factor is 10. That makes the band 0.40 eV wide at half its height in the cold, and 0.46 eV at 300 K. The two states' parabolas cross 1.1 eV up, which is the classical barrier to capture without light. Any error in HSE06's gap passes into these energies. Stiff modes rule the phonons' mean energy, so the Huang–Rhys factor is a lower bound. In our tests in GaN, this method's emission peaks were 0.15 to 0.9 eV too low.", "At a charge of +4 and +2 at least one starting structure didn't settle, or rearranged the whole cell, and is left out. At a charge of 0 or above, the vacancy's holes can bond the anions around it in many ways. So further starting structures brought those anions together, or moved one towards the empty site. The most promising new structures, if any, were also relaxed in r²SCAN, and count where it finds them clearly lower. A still lower one isn't ruled out.", "These numbers aren't settled, and are only for information. Counted from the valence-band top, the runs put the level (0/−1) at 1.31 eV.", "With the Fermi level less than 1.37 eV below the conduction-band bottom its energy is below zero, so it would form until it had pushed the Fermi level back. No growth is in equilibrium with so unstable a crystal. Its own atoms' chemical potentials are on average 0.06 eV higher than those that are used, and one element's may be many times that, which would shift the formation energies, but not the levels.", "The size correction reaches 3.3 eV, so the energy at a charge of +4 is less sure. Only the nearest neighbours are listed, so longer bonds may be left out. HSE06 often makes so wide a gap too narrow, by a few tenths of an eV or, in the widest, by over 2 eV, so levels may lie further from one edge or both than is given, and one just inside the true gap may be missed. The edges' error also passes into the formation energies of charged states, and of those with a shallow or localised carrier."]}, "run_times": {"this_property": ["Our DFT code, r²SCAN single point (8 atoms, 75 k-points): 3 s on 4 vCPUs (Intel Xeon 6975P-C).", "Our DFT code, HSE06 single point (8 atoms, 32 k-points): 5 s on 16 vCPUs (AMD EPYC).", "Our DFT code, r²SCAN single point with band energies (8 atoms, 147 k-points, bands at 4 k-points): 3 s on 4 vCPUs (Intel Xeon 6975P-C).", "Our DFT code, r²SCAN DFPT Γ-point phonons, permittivity and Born charges with their ground state (8 atoms, 75 k-points, further k-points of its own for the field's response): 24 s on 4 vCPUs (AMD EPYC).", "pydefect, finite-size charge corrections, 46 runs: 1 to 3 s each on 4 vCPUs (AMD EPYC), summing to 96 s.", "Its runs, timed or not, include those on the perfect crystal, and any on an element, but not those behind its hull of competing phases."]}}